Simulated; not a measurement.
{"formula": "Cs7Au5O2", "space_group": "Immm", "property": "Seebeck coefficient against doping and temperature", "of": {"carriers": "electrons"}, "method": {"name": "Boltzmann equation at a constant relaxation time, on HSE06's bands with spin–orbit coupling, as our own script fitted them to its levels and r²SCAN's", "program": "The DFT code and BoltzTraP2 26.3.1", "known_error": "In our tests on 16 doped crystals with gaps under 1 eV in r²SCAN, it missed 66 measured coefficients by 20 μV/K in the median, and nine in ten by under 70. Our checks add no k-points between the lines that a note describes, so a value can occasionally be off by several times what they show, above all where many bands cross near an edge, as in a supercell."}, "notes": ["Each mass is that of one parabolic band with as many electrons and the same conductivity or Seebeck coefficient.", "The values without an axis are for grains of all orientations side by side.", "While one sign of carrier conducts, the coefficient depends on how the relaxation time changes with energy, and not on its length. The second set of values has scattering in proportion to the density of states, which in doped crystals missed measurements by more, nearly always falling short, and sometimes had the wrong sign.", "The highest power factor is sought among the dopings of 10¹⁷ to 10²¹ per cm³ that give the coefficient the carriers' own sign, and leave the Fermi level within 0.5 eV of the gap.", "Doping only moves the Fermi level in the static crystal's bands, which is crude at 10²¹ per cm³. Phonon drag and polarons are left out, and whether the crystal can be so doped or so heated isn't calculated.", "The remaining notes are on the crystal's structure and ground state.", "In an intermetallic compound, boride, carbide or silicide of a transition metal, the gap in r²SCAN can be too wide as well as too narrow.", "With spin–orbit coupling a gap in r²SCAN is usually too narrow, so it needn't be nearer the real one than the gap without."], "values": {"net_doping_per_cm3": [1e+18, 1e+19, 1e+20, 1e+21], "seebeck_coefficient_microvolt_per_K": {"300 K": [-424, -242, -111, -26], "600 K": [-554, -359, -183, -51], "900 K": [-617, -420, -231, -75]}, "seebeck_coefficient_with_scattering_by_density_of_states_microvolt_per_K": {"300 K": [-334, -149, -49, -2], "600 K": [-450, -257, -102, -6], "900 K": [-522, -326, -149, -17]}, "seebeck_coefficient_by_axis_microvolt_per_K": {"a": {"300 K": [-440, -258, -123, -28], "600 K": [-573, -378, -197, -51], "900 K": [-631, -433, -242, -72]}, "b": {"300 K": [-417, -233, -104, -31], "600 K": [-547, -352, -180, -59], "900 K": [-617, -420, -234, -84]}, "c": {"300 K": [-418, -236, -104, 0], "600 K": [-536, -340, -160, -25], "900 K": [-589, -391, -200, -55]}}, "conductivity_over_relaxation_time_1e18_per_ohm_m_s": {"300 K": [0.066, 0.66, 6.1, 40], "600 K": [0.06, 0.6, 5.6, 38], "900 K": [0.052, 0.52, 5.0, 34]}, "conductivity_over_relaxation_time_by_axis_1e18_per_ohm_m_s": {"a": {"300 K": [0.063, 0.64, 6.9, 56], "600 K": [0.066, 0.66, 6.7, 52], "900 K": [0.062, 0.62, 6.1, 46]}, "b": {"300 K": [0.09, 0.88, 7.5, 52], "600 K": [0.075, 0.74, 6.8, 49], "900 K": [0.065, 0.64, 6.1, 45]}, "c": {"300 K": [0.046, 0.45, 4.1, 12], "600 K": [0.038, 0.38, 3.4, 13], "900 K": [0.03, 0.3, 2.7, 13]}}, "undoped_seebeck_coefficient_microvolt_per_K": {"900 K": -876}, "undoped_seebeck_coefficient_with_scattering_by_density_of_states_microvolt_per_K": {"900 K": -956}, "undoped_seebeck_coefficient_by_axis_microvolt_per_K": {"a": {"900 K": -697}, "b": {"900 K": -998}, "c": {"900 K": -1057}}, "undoped_conductivity_over_relaxation_time_1e18_per_ohm_m_s": {"900 K": 0.00025}, "undoped_conductivity_over_relaxation_time_by_axis_1e18_per_ohm_m_s": {"a": {"900 K": 0.00032}, "b": {"900 K": 0.00029}, "c": {"900 K": 0.00013}}, "undoped_carriers_of_each_sign_per_cm3": {"900 K": 4300000000000000.0}, "fermi_level_above_the_conduction_band_bottom_eV": {"300 K": [-0.05, 0.01, 0.12, 0.36], "600 K": [-0.18, -0.06, 0.09, 0.35], "900 K": [-0.34, -0.16, 0.04, 0.33]}, "conductivity_mass_in_electron_masses": {"300 K": [0.42, 0.43, 0.46, 0.7], "600 K": [0.47, 0.47, 0.5, 0.74], "900 K": [0.54, 0.54, 0.57, 0.82]}, "seebeck_mass_in_electron_masses": {"300 K": [0.59, 0.64, 0.88, 0.87], "600 K": [0.8, 0.81, 0.89, 0.86], "900 K": [0.87, 0.87, 0.9, 0.86]}, "highest_power_factor_over_relaxation_time_1e10_W_per_m_K2_s": {"300 K": 7.6, "600 K": 20, "900 K": 31}, "doping_at_that_power_factor_per_cm3": {"300 K": 1e+20, "600 K": 2e+20, "900 K": 3e+20}, "seebeck_coefficient_at_that_power_factor_microvolt_per_K": {"300 K": -105, "600 K": -142, "900 K": -160}, "gap_of_these_bands_eV": 1.71}, "structure": {"cell": {"a": 6.03, "b": 9.663, "c": 17.235}, "sites": [["Cs", "2a", 0, 0, 0], ["Cs", "4h", 0, 0.2093, 0.5], ["Cs", "8l", 0, 0.2801, 0.1687], ["Au", "2d", 0.5, 0, 0.5], ["Au", "4i", 0, 0, 0.3133], ["Au", "4j", 0.5, 0, 0.1467], ["O", "4g", 0, 0.2918, 0]], "relaxed_in": "r²SCAN", "starting_structure": "a measured one from the Crystallography Open Database"}, "ground_state": {"method": "r²SCAN", "program": "dft", "energy_above_hull_meV_per_atom": 0, "magnetic_order": "none"}, "notes_on_the_results": {"notes": ["The bands are r²SCAN's, corrected by a fit to HSE06's own levels at 34 k-points. Near the edges the fit misses a point that is left out of it by about 6 meV, on average.", "The bands have a gap of 1.71 eV, against a gap of 0.96 eV in r²SCAN with spin–orbit coupling.", "Within 0.3 eV of their bottom, the conduction bands have minima at the zone-boundary point k = (0, 0, 1) (one valley) and at a point near k = (0.56, 0, 0) (2 valleys, 0.07 eV higher). Here k is in the reciprocal axes of the conventional cell. Valleys with a barrier of under 15 meV between them count as one. Where two bands cross, the interpolation can make the crossing look like a valley.", "The sums count the calculated bands' states within 1.2 eV of the band edges, with BoltzTraP2's limit on the Fermi function's argument (fd._FD_XMAX) set to 60. For the second set, our script finds the mean squared velocity at each energy in bins of 0.005 meV, on up to eight randomly shifted k-meshes.", "BoltzTraP2 interpolated the bands from 268 k-points that symmetry leaves distinct, and misses further points near the edges by about 1 meV. The crystal's lattice planes lie up to 8.6 Å apart, so each k-point near a band edge was put on a line of 16 across the zone, at right angles to those planes. As a check, the sums were repeated with lines of half as many, and with a Fourier series that is smoother from one line to the next, each time with other random shifts. That changes the given tables of Seebeck coefficients and conductivities by 4% or less, with a coefficient's size taken as at least 86 μV/K and at most 500.", "The undoped values hang on the gap, and the coefficient above all on the assumption that electrons and holes have the same relaxation time. At 900 K they hold only for a perfect crystal, since a real one's defects can outnumber so few carriers. At 300 and 600 K so few carriers cross the gap that they aren't given."]}, "run_times": {"this_property": ["r²SCAN+SOC single point with band energies, 6 runs (14 atoms, 24 k-points): from 14 s (bands at 14 k-points) to 61 s (bands at 77 k-points) on 16 vCPUs, summing to 3.2 min.", "Gaussian-process model of a hybrid's correction to the bands, 3 runs: 1 to 2 s each on 4 vCPUs (AMD EPYC), summing to 5 s.", "HSE06+SOC single point with band energies, 3 runs (14 atoms, 9 k-points, light settings): from 2.6 min (bands at 12 k-points) to 3.0 min (bands at 9 k-points) on 32 vCPUs (Intel Xeon), summing to 8.3 min.", "r²SCAN+SOC single point with band energies, 2 runs (14 atoms, 24 k-points, bands at 83 k-points): 98 s to 1.8 min each on 16 vCPUs (Intel Xeon).", "BoltzTraP2, band interpolation and Boltzmann transport, 3 runs (14 atoms, 10 bands): from 13 s (268 irreducible k-points) to 14 s (189 irreducible k-points) on 4 vCPUs (Intel Xeon), summing to 40 s.", "BoltzTraP2, band interpolation and search for valleys (14 atoms, 10 bands, 108 irreducible k-points): 4 s on 4 vCPUs (Intel Xeon).", "Together these used 6.2 vCPU-hours."]}}